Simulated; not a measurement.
{"step": "CCHCHC(CC)CC* → CCHCHCCC* + C2*", "face": "Ru(10-11)", "about": "Part of a network of reactions for the thermal atomic layer deposition of Ru on itself. The slab was cut from the crystal at rev-vdW-DF2's lattice (a = 2.711, c = 4.276 Å), and is 6.5 Å thick, with its lowest 50% of atoms held. In rev-vdW-DF2 its surface energy is 10% above that of the lowest face that was tried, (0001). In rev-vdW-DF2's tests of this slab with Cl, CO and an adatom, a finer k-mesh than the energies' moved an energy of adsorption by up to 0.02 eV (1.0%), a wider cell (where the site was the same) by 0.008 eV (0.4%), and more held layers by 0.09 eV (4.8%), where the percentages are of those energies' mean size.", "method": "Plane-wave PAW DFT in our DFT code. rev-vdW-DF2 made the structures and vibrations, from starts that learned potentials proposed, and r²SCAN+rVV10, optB88-vdW and RPBE are single points on those structures. optB88-vdW is close kin to rev-vdW-DF2, so their agreement shows little, and RPBE has no dispersion, so it binds large fragments too weakly. A star marks what is adsorbed. Each fragment is alone in its cell on a clean face, where a film that grows is crowded and rough. Energies are electronic, with no zero-point energy unless they say so. The slab is Ru56, with its lowest 28 atoms held, in a cell of 0.93 nm² by 22.5 Å, with a dipole correction. Its k-mesh is 2×2 shifted for structures and 3×3 for energies, which are extrapolated from a Gaussian smearing of 0.2 eV. Each energy had a search for lower electronic states. rev-vdW-DF2's also tested for a magnet, and the other methods have spin only where it found one. Wavenumbers are with the slab held still, so by the reduced mass the stretch of a bond to one of its atoms is too low, by up to about half where that atom is much the lighter. Reactants and products are each at their lowest found, and apart, from runs that aren't among those timed here. Atoms count as bonded within 1.22 times the sum of their covalent radii plus 0.1 Å, and hollows of different stacking aren't told apart.", "search": "The learned potential PET-MAD began 18 scans and 40 guesses with the bonds half made, and refined the lowest, which it also tried at 24 other places. Another learned potential climbed from 32 copies of the lowest tops. A second search began from a low pose of CCHCHC(CC)CC* that DFT had relaxed, and DFT also tried pulling that apart. DFT tried 2 of the lowest paths, and a lower one may exist. Moves between sites and conformers are taken to be faster than the step. One calculator jumped between all these structures, which is the likely cause of any warning on its trajectory's energy.", "known_errors": ["Against 15 barriers of small molecules on Ru, Rh, Ir and NiAl, derived from measurements (three are those of functionals that match molecular beams, one of them RPBE), the mean absolute error was 0.41 eV (46% of the mean size) in rev-vdW-DF2, 0.50 (55%) in r²SCAN+rVV10, 0.35 (39%) in optB88-vdW and 0.16 (18%) in RPBE. On average rev-vdW-DF2 put the 7 from the gas 0.56 eV (77%) too low, the 5 splittings on the surface 0.29 eV (31%) too low and the 3 recombinations 0.28 eV (22%) too high. In rev-vdW-DF2, 29 differences between them of over 0.2 eV (0.87 on average) were 58% off, and 86% had the right sign. So rev-vdW-DF2 missed our pass mark (0.2 eV and 25%, with differences under 50% off and 85% right in sign). RPBE met it. Trends between faces are barely tested. No measured case had a halogen, a precursor or a large ligand, or was on Mo or a silicide.", "A random 162 steps were searched again on PET-MAD alone, about three times as hard and from another seed. In rev-vdW-DF2 its top was over 0.1 eV lower (about 14% of a typical barrier) in 24, and that much higher in 11. Only 10 of the lower ones were converged saddles that lead to the products, and those were at most 0.5 eV lower.", "As a test of the program alone, VASP made r²SCAN+rVV10 single points on the same structures for 1099 steps of smaller fragments without spin. Its barriers differed from our DFT code's by a mean 0.004 eV (0.6% of their mean size), and by at most 0.03."], "outcome": "The top is a saddle that was converged on DFT's forces, with a negative curvature along its mode. DFT relaxations from its two sides gave the structures before and after it. Those could stop at 0.05 eV/Å, so either may be a shelf and no true minimum.", "top_above_the_reactants_eV": {"rev-vdW-DF2": 1.11, "r²SCAN+rVV10": 1.19, "optB88-vdW": 1.06, "RPBE": 1.08, "range": "0.13 eV, 12% of their mean size (0.13 eV without RPBE)"}, "reaction_energy_eV": {"rev-vdW-DF2": -0.36, "r²SCAN+rVV10": -0.49, "optB88-vdW": -0.3, "RPBE": -0.38, "range": "0.19 eV, 50% of their mean size (0.19 eV without RPBE)", "signs": "agree"}, "rates": {"about": "By transition-state theory, at kT/h over the highest in free energy of the top and the two sides, with no tunnelling, diffusion or count of equivalent paths. Where two fragments meet, a constant is per site, and is to be multiplied by both coverages. The adsorbate's atoms vibrate harmonically on a rigid slab, with imaginary modes and those under 50 cm⁻¹ raised to that, which understates the entropy of what is loosely bound.", "°C": [200, 300, 400], "forward": {"rev-vdW-DF2_zero_point_change_to_the_top_eV": -0.08, "rev-vdW-DF2_prefactor_over_the_top_at_300_°C_per_s": "2.9e+13", "log10_rate_constant_per_s": {"rev-vdW-DF2": [2.4, 4.4, 5.8], "r²SCAN+rVV10": [1.5, 3.7, 5.2], "optB88-vdW": [2.9, 4.9, 6.2], "RPBE": [2.8, 4.7, 6.1], "range": [1.4, 1.2, 1.0], "range_without_RPBE": [1.4, 1.2, 1.0]}}, "backward": {"rev-vdW-DF2_zero_point_change_to_the_top_eV": -0.02, "rev-vdW-DF2_prefactor_over_the_top_at_300_°C_per_s": "9.2e+12", "log10_rate_constant_per_s": {"rev-vdW-DF2": [-2.5, 0.2, 2.1], "r²SCAN+rVV10": [-4.8, -1.7, 0.5], "optB88-vdW": [-1.4, 1.1, 2.9], "RPBE": [-2.4, 0.3, 2.2], "range": [3.4, 2.8, 2.4], "range_without_RPBE": [3.4, 2.8, 2.4]}}}, "in_rev-vdW-DF2": {"apart": {"CCHCHC(CC)CC*": "C to 4 Ru (×2); C to 2 Ru (×2); C to 1 Ru (×3); C to 3 Ru", "C2*": "C to 4 Ru; C to 3 Ru", "CCHCHCCC*": "C to 4 Ru (×2); C to 2 Ru (×2); C to 1 Ru (×2)"}, "along_the_path": {"before": {"eV_against_the_top_on_the_structures_mesh": -0.83, "parting_C3–C4_Å": 1.48, "bonded": "C to 4 Ru (×3); C to 3 Ru; C to 1 Ru; C to 2 Ru"}, "top": {"eV_against_the_top_on_the_structures_mesh": 0.0, "parting_C3–C4_Å": 2.13, "bonded": "C to 4 Ru (×3); C to 2 Ru (×2); C to 1 Ru"}, "after": {"eV_against_the_top_on_the_structures_mesh": -0.65, "parting_C3–C4_Å": 2.94, "bonded": "C to 4 Ru (×2); C to 2 Ru (×3); C to 3 Ru; C to 1 Ru (×2)"}}, "at_the_top": {"bonds_to_the_slab_Å": {"C1–Ru(s)": [2.12, 2.14, 2.22, 2.25], "C2–Ru(s)": [2.16, 2.28], "C3–Ru(s)": [2.05], "C4–Ru(s)": [2.02, 2.16], "C5–Ru(s)": [2.03, 2.12, 2.31, 2.39], "C10–Ru(s)": [2.1, 2.13, 2.17, 2.21]}, "own_bonds_Å": {"C1–C2": 1.37, "C2–C3": 1.39, "C4–C5": 1.36, "C3–C6": 1.43, "C6–C8": 1.39, "C8–C10": 1.45}, "bader_charge_e": -2.04, "bader_charges_e": {"C1": -0.42, "C2": -0.32, "C3": -0.07, "C4": -0.31, "C5": -0.48, "C6": 0.02, "C8": -0.03, "C10": -0.55}, "work_function_eV": {"clean": 5.2, "with_it": 4.85}, "d_band_centre_of_the_bonded_atoms_when_clean_eV": -1.38, "largest_move_of_a_slab_atom_Å": 0.15, "wavenumbers_cm-1": "312i 122 200 237 297 310 338 350 366 384 397 400 433 436 507 515 547 674 745 880 884 1054 1117 1158 1266 1342 1382 1518 3051 3074", "structure_Å": "C1 0.00 0.00 0.97; C2 1.28 -0.08 1.46; C3 2.57 0.25 1.86; C4 3.85 -1.44 1.55; C5 5.09 -1.44 0.99; C6 3.20 1.18 2.74; H7 2.76 1.42 3.72; C8 4.37 1.77 2.30; H9 4.93 2.45 2.94; C10 4.84 1.50 0.95; Ru(s) 1.24 -1.33 -0.30; Ru(s) 1.24 1.39 -0.28; Ru(s) -1.37 1.38 0.08; Ru(s) -1.37 -1.34 0.07; Ru(s) 3.50 0.06 0.04; Ru(s) 3.43 -2.77 0.09; Ru(s) 6.09 0.04 -0.15; Ru(s) 6.16 -2.67 -0.22; Ru(s) 6.14 2.71 -0.23; Ru(s) 3.49 2.81 0.03"}}, "run_times": ["a search for a fragment's poses with the learned potential PET-MAD (66 atoms): 446 s on 16 vCPUs (Intel Xeon).", "a search for a step's saddles with the learned potential PET-MAD, 2 runs (66 atoms): 658 to 1,043 s each on 16 vCPUs (AMD EPYC, Intel Xeon).", "rev-vdW-DF2 search for a saddle and its ends in our DFT code, with the learned potential PET-MAD choosing the steps, 3 runs (66 atoms): 539 to 870 s each on 16 vCPUs (AMD EPYC, Intel Xeon).", "rev-vdW-DF2 relaxation of a slab in our DFT code (56 atoms): 27 s on 16 vCPUs (AMD EPYC).", "rev-vdW-DF2 single point on a slab in our DFT code, with a search for lower electronic states, 3 runs (56 to 66 atoms): 19 to 486 s each on 16 vCPUs (AMD EPYC, Intel Xeon).", "r²SCAN+rVV10 single point on a slab in our DFT code, with a search for lower electronic states, 2 runs (56 to 66 atoms): 130 to 134 s each on 16 vCPUs (AMD EPYC).", "optB88-vdW single point on a slab in our DFT code, with a search for lower electronic states, 2 runs (56 to 66 atoms): 45 to 48 s each on 16 vCPUs (AMD EPYC).", "RPBE single point on a slab in our DFT code, with a search for lower electronic states, 2 runs (56 to 66 atoms): 65 to 101 s each on 16 vCPUs (Intel Xeon).", "searches for saddles and their ends with a learned potential, and not DFT (66 atoms): 18 s on one shared H100.", "rev-vdW-DF2 force constants of an adsorbate by finite differences in our DFT code, 2 runs (66 atoms): 409 to 1,261 s each on 16 vCPUs (AMD EPYC, Intel Xeon)."]}